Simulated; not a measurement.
{"formula": "Zr2CuAu", "space_group": "P4mm", "property": "Bader charges", "method": {"name": "r²SCAN, with Bader's analysis of the density", "program": "our DFT code", "known_error": "In our tests on over 100 crystals, our DFT code's and VASP's mean charges of an element differed by 0.01 e in the median, and by about 0.3 e at most, in perchlorates, where our DFT code's match a calculation with all the electrons."}, "notes": ["A Bader charge is not an oxidation state: in a salt it's usually smaller, and in an alloy it also counts how the atoms share the space.", "Our own script averages the atoms' charges, and gives any maximum of the density on a bond between two like atoms of a non-metal or metalloid to those atoms.", "Electrons between the atoms, as in an electride, count as an atom's unless the density has a maximum there.", "The values leave out spin–orbit coupling."], "caution": "Some of these results are doubtful; see the notes after them.", "values": {"mean_charges_e": {"Zr": null, "Cu": -0.55, "Au": -1.22}, "mean_basin_volumes_Å3": {"Zr": 17.0, "Cu": 16.2, "Au": 23.1}, "electrons_outside_the_atoms_per_formula_unit": null}, "structure": {"cell": {"a": 3.421, "c": 6.383}, "sites": [["Zr", "1a", 0, 0, 0], ["Zr", "1b", 0.5, 0.5, 0.308], ["Cu", "1a", 0, 0, 0.5348], ["Au", "1b", 0.5, 0.5, 0.7569]], "relaxed_in": "r²SCAN", "starting_structure": "a calculated one from the Open Quantum Materials Database"}, "ground_state": {"method": "r²SCAN", "program": "our DFT code", "energy_above_hull_meV_per_atom": 26, "magnetic_order": "none"}, "notes_on_the_results": {"notes": ["The density has maxima away from the nuclei, whose 0.26 electrons per formula unit belong to no atom.", "Some are so faint that a small change of the density could remove them. Zr has +1.02 e with them and about +0.89 without, so its charge is not settled."]}, "run_times": {"this_property": ["Our DFT code, r²SCAN single point with Bader charges (4 atoms, 2,744 k-points): 35 s on 4 vCPUs (AMD EPYC)."]}}